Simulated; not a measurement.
{"formula": "KPb2PuBr8", "space_group": "P2/m", "property": "relaxed structure and formation energy", "method": {"name": "r²SCAN+rVV10", "program": "dft", "known_error": "On compounds of Pa to Cm in our tests, with or without rVV10, it missed over 50 measured formation enthalpies by 0.07 to 0.08 eV per atom and 147 volumes by 2.2% on average."}, "notes": ["A learned potential took the relaxation's first steps, and DFT finished it. No distortion of lower symmetry was looked for, except any that an order of spins or orbitals brings, so the crystal may be unstable against one.", "The values with spin–orbit coupling rest on a further run, with no atom moved and the spins started along c. All the others leave it out. With Pa to Cm we haven't tested the coupling's effect on the formation energy against measurement, and it can differ much between functionals and between programs.", "The hull is built from a list of measured and predicted phases of these elements, in the same method. Most of those were relaxed by a learned potential and then loosely by DFT, which in a few left the potential's cell as it was.", "In our tests the cohesive energies of Th to Cm missed by up to 1 eV per atom.", "Without spin–orbit coupling, which lowers free atoms of Tl, Pb, Bi and Po, the cohesive energy is too high.", "The density takes Pu's mass number as 244.", "A label such as Br1 counts that element's sites, in the structure's order.", "The formation energy is relative to bcc K, fcc Pb, distorted δ-Pu (not its usual form, antiferromagnetic in r²SCAN+rVV10, unlike the real metal) and solid Br₂.", "Our list of phases has no other structure of this formula, so none was compared.", "A partly filled 5f shell has several states in r²SCAN, and a calculation can end in one that is up to 0.1 eV per atom above the lowest, with another gap and another ranking of the magnetic orders.", "The moments on plutonium are the spins alone, without the orbital moment, which opposes the spin and is usually as large or larger. The real moments on plutonium, and their order, may be quite different, or they may vanish. With five 5f electrons plutonium's real moment is about 1 μB at most, and with six it is zero, so a larger spin here doesn't mean a larger real moment.", "Plutonium has no stable isotope, so this crystal is radioactive.", "With spin–orbit coupling a gap in r²SCAN+rVV10 is usually too narrow, so it needn't be nearer the real one than the gap without.", "r²SCAN+rVV10 can choose the wrong magnetic order, or give one to a crystal that really has none."], "caution": "Some of these results are doubtful; see the notes after them.", "structure": {"cell": {"a": 6.769, "b": 9.144, "c": 7.072, "beta": 90.63}, "sites": [["K", "1a", 0, 0, 0], ["Pb", "2l", 0.5, 0.2455, 0.5], ["Pu", "1b", 0, 0.5, 0], ["Br", "2m", 0.2559, 0, 0.6286], ["Br", "2n", 0.234, 0.5, 0.6606], ["Br", "4o", 0.2526, 0.272, 0.1432]], "relaxed_in": "r²SCAN+rVV10", "before_relaxation": {"source": "a calculated one from the Alexandria database", "space_group": "P2/m", "cell": {"a": 6.988, "b": 9.236, "c": 7.231, "beta": 90.82}, "sites": [["K", "1a", 0, 0, 0], ["Pb", "2l", 0.5, 0.2476, 0.5], ["Pu", "1b", 0, 0.5, 0], ["Br", "2m", 0.269, 0, 0.6356], ["Br", "2n", 0.245, 0.5, 0.6763], ["Br", "4o", 0.2429, 0.2782, 0.1544]]}}, "values": {"formation_energy_eV_per_atom": -1.455, "energy_above_hull_meV_per_atom": 66, "cohesive_energy_eV_per_atom": 3.35, "band_gap_eV": 1.03, "gap_is_direct": true, "least_direct_gap_eV": 1.03, "density_g_per_cm3": 5.07, "volume_Å3_per_atom": 36.47, "magnetic_order": "ferromagnetic", "kind_of_order_is_decided_in_this_method": false, "net_moment_μB_per_formula_unit": 5.0, "formation_energy_with_spin_orbit_eV_per_atom": -1.397, "band_gap_with_spin_orbit_eV": 0.82, "dimensions_of_bonding": 3, "is_polar": false, "nearest_neighbours_Å": {"Pu–Br": 2.87, "Pb–Br": 2.94, "K–Br": 3.16}, "neighbours": {"K": "6 Br (2 at 3.16 and 4 at 3.18 Å) [KBr₆ octahedron, angles 77 to 103°]", "Pb": "6 Br (2 at 2.94, 2 at 3.02 and 2 at 3.16 Å) [PbBr₆ octahedron, angles 80 to 97°]", "Pu": "6 Br (4 at 2.87 and 2 at 2.89 Å) [PuBr₆ octahedron, angles 87 to 93°]", "Br1": "2 Pb at 2.94 Å and 1 K at 3.16 Å", "Br2": "1 Pu at 2.89 Å and 2 Pb at 3.16 Å", "Br3": "1 Pu at 2.87 Å, 1 Pb at 3.02 Å and 1 K at 3.18 Å"}, "lowest_mixture_of_other_formulas": [{"formula": "PbBr2", "space_group": "Pnma", "share_of_atoms": 0.5, "formation_energy_eV_per_atom": -1.055, "structure_is_from": "the Materials Project"}, {"formula": "K2PuBr5", "space_group": "Pnma", "share_of_atoms": 0.333, "formation_energy_eV_per_atom": -2.012, "structure_is_by_analogy": true}, {"formula": "PuBr3", "space_group": "C2/m", "share_of_atoms": 0.167, "formation_energy_eV_per_atom": -1.936, "structure_is_from": "the Materials Project"}], "energy_above_that_mixture_meV_per_atom": 66}, "notes_on_the_results": {"notes": ["Another state ties with parallel spins, which are shown by convention.", "The lowest orders that were compared lie within 1 meV per magnetic atom of each other, so in this method the crystal would order only below about 10 K, if at all, unless other pairs of spins couple more strongly.", "Through its 6 Br, Pb shares edges with 2 Pb, and corners with 4 Pu. Through its 6 Br, Pu shares corners with 8 Pb. That count leaves out K.", "The magnetic order is undecided, since the lowest states are too close to rank with confidence.", "The gap depends on the order: in r²SCAN+rVV10 and on the same k-points, another state, with opposed spins and no net moment, has a gap that is 0.06 eV wider.", "The band gap is direct, at the zone-boundary point k = (0.5, 0.5, −0.5). Both edges of the gap belong to the majority spin. The valence bands are as high at the zone-boundary point k = (0, 0.5, 0), to within 0.01 eV. r²SCAN puts the filled 5f levels of plutonium too high and the empty ones too low, so the real gap may be much wider than r²SCAN's, as it was by 1.5 to 2 eV in our tests of three dioxides. Here k is in the reciprocal axes of the conventional cell.", "Spin–orbit coupling changes the gap by at most a third, and on average narrows the direct gaps by under a third of the least one, so the bands are taken not to be inverted by it."]}, "run_times": {"relaxation_and_ground_state": ["The learned potential PET-OMat, first guess at the structure, which DFT may not use (12 atoms): 8 s on 4 vCPUs (Intel Xeon).", "r²SCAN+rVV10 single point, 3 runs (12 atoms, spin-polarised): from 60 s (16 k-points, light settings) to 2.2 min (24 k-points) on 4 vCPUs (Intel Xeon), summing to 4.2 min.", "r²SCAN+rVV10 single point, 7 runs (24 atoms, 8 k-points, spin-polarised, light settings): 11 to 39 s each on 16 vCPUs, summing to 2.9 min.", "r²SCAN+rVV10 relaxation, 4 runs (spin-polarised): from 44 s (12 atoms, 96 k-points, 2 steps) to 5.0 min (12 atoms, 24 k-points, 11 steps) on 16 vCPUs, summing to 8.6 min.", "r²SCAN+rVV10 single point with band energies, 3 runs (12 atoms, spin-polarised): from 30 s (16 k-points, bands at 19 k-points) to 1.7 min (96 k-points, bands at 35 k-points) on 16 vCPUs (Intel Xeon), summing to 3.3 min.", "r²SCAN+rVV10+SOC single point with band energies, 2 runs (12 atoms, 16 k-points): 3.4 min (bands at 19 k-points) and 13 min (with a search for the band edges over many further k-points) on 16 vCPUs (Intel Xeon).", "Together these used 8.5 vCPU-hours."]}}